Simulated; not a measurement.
{"formula": "Sn2GeSe3", "space_group": "P3m1", "property": "refractive index and optical absorption", "method": {"name": "r²SCAN with spin–orbit coupling, by independent particles, with the shift that would give HSE06's gap without the coupling, and without excitons, local fields or phonons", "program": "dft", "known_error": "In our tests it missed 15 measured gaps of compounds of Tl, Pb or Bi by 0.4 eV on average, mostly too low, and eight refractive indices were 4% too high."}, "notes": ["Each transition is smeared by 0.1 eV, which limits how well an onset is placed.", "The remaining notes are on the crystal's structure and ground state.", "The ground state's two gaps alone don't show whether spin–orbit coupling has inverted the bands.", "With spin–orbit coupling a gap in r²SCAN+rVV10 is usually too narrow, unless the bands are inverted, so it needn't be nearer the real one than the gap without."], "caution": "Some of these results are doubtful; see the notes after them.", "structure": {"cell": {"a": 4.112, "c": 10.496}, "sites": [["Sn", "1a", 0, 0, 0], ["Sn", "1b", "1/3", "2/3", 0.3492], ["Ge", "1c", "2/3", "1/3", 0.674], ["Se", "1a", 0, 0, 0.5475], ["Se", "1b", "1/3", "2/3", 0.8512], ["Se", "1c", "2/3", "1/3", 0.1997]], "relaxed_in": "r²SCAN+rVV10", "starting_structure": "a calculated one from the Open Quantum Materials Database"}, "values": {"refractive_index_at_long_wavelengths": 6.08, "electronic_permittivity": 37.0, "refractive_index_at_589_nm": 5.35, "refractive_index_at_589_nm_by_polarisation": {"across c": 5.26, "along c": 5.53}, "birefringence_at_long_wavelengths": 0.031, "birefringence_at_589_nm": 0.273, "abbe_number": null, "onset_of_direct_absorption_at_1_per_μm_eV": 0.24, "onset_above_band_gap_eV": 0.01, "onset_of_direct_absorption_at_10_per_μm_eV": 0.8, "direct_absorption_at_589_nm_per_μm": 71, "efficiency_of_an_ideal_solar_cell_0.5_μm_thick_by_direct_absorption_percent": 2.2}, "ground_state": {"method": "r²SCAN+rVV10", "program": "dft", "energy_above_hull_meV_per_atom": 58, "magnetic_order": "none"}, "notes_on_the_results": {"notes": ["Every transition is moved up by 0.05 eV, which without the coupling would make the least direct gap 0.34 eV, as in HSE06. The coupling narrows r²SCAN's least direct gap by 0.10 eV, to 0.19 eV, which the shift makes 0.24 eV. It narrows r²SCAN's band gap by 0.10 eV, and the same change turns the 0.32 eV in HSE06 into 0.23 eV.", "Up to 7 eV, the mean ε₂, smoothed by 0.1 eV, has a peak of 38 at 2.4 eV.", "Light of 589 nm lies above the direct gap, so the index there is the real part of a complex one, which we haven't tested and which can change fast with the wavelength. The mean index doesn't rise from 656 nm to 486, where it is 5.72 and 4.32, so it has no Abbe number.", "Sunlight (AM1.5G) offers 69.0 mA/cm² above the band gap of 0.23 eV, of which a film 500 nm thick on a mirror, with no reflection at its front, absorbs 68.7. With only the radiative loss of a perfect absorber with that gap, a film's efficiency would be 2.2%.", "Without the coupling, by the same functional and shift, absorption would reach 1 per μm at 0.34 eV, which is 0.02 eV above its band gap of 0.32 eV; at 589 nm the absorption would be 73 per μm and the index 5.39; a film's efficiency would be 6.0%.", "The coupling could be strong enough here to have inverted the bands, which this crystal's symmetry wouldn't show. If it has, this isn't an ordinary insulator's spectrum.", "The onsets share the error of HSE06's gap. In our tests on 27 semiconductors to which it gave under 1 eV, HSE06 missed the measured gap by 0.2 eV on average.", "The remaining notes are on the crystal's structure and ground state.", "In r²SCAN+rVV10, a gap as narrow as this crystal's is often half the real one, or less."]}, "run_times": {"this_property": ["r²SCAN single point, 2 runs (6 atoms): 6 s (72 k-points) and 8 s (243 k-points) on 4 vCPUs (AMD EPYC).", "r²SCAN single point with band energies, 4 runs (6 atoms, 144 k-points): from 13 s (bands at 40 k-points) to 17 s (bands at 123 k-points) on 4 vCPUs (AMD EPYC), summing to 60 s.", "HSE06 single point with band energies, 5 runs (6 atoms, 144 k-points): from 39 s (bands at 7 k-points) to 53 s (bands at 19 k-points) on 16 vCPUs (AMD EPYC), summing to 3.8 min.", "r²SCAN+SOC single point with band energies (6 atoms, 144 k-points, with a search for the band edges over many further k-points): 23 s on 16 vCPUs (AMD EPYC).", "r²SCAN+SOC ground state and band symmetries (6 atoms, 144 k-points): 47 s on 16 vCPUs (Intel Xeon).", "r²SCAN+SOC single point with independent-particle optics (6 atoms, 144 k-points, 9,216-point k-mesh for the optics, 148 bands): 5.0 min on 16 vCPUs (AMD EPYC).", "r²SCAN single point with independent-particle optics (6 atoms, 144 k-points, 9,216-point k-mesh for the optics, 74 bands): 46 s on 16 vCPUs (AMD EPYC).", "r²SCAN single point with independent-particle optics (6 atoms, 243 k-points, 74 bands, k·p interpolation between the k-points): 25 s on 4 vCPUs (AMD EPYC).", "Together these used 3.0 vCPU-hours."]}}